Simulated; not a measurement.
{"formula": "C15H10BrHgI2N3O", "space_group": "P2_1/m", "property": "relaxed structure and formation energy", "method": {"name": "r²SCAN+rVV10", "program": "dft", "known_error": "On molecular and organic crystals with hydrogen in our tests, none with a Hubbard U, it put 14 formation energies 0.1 eV per atom below their measured enthalpies, and made volumes 5% too small, on average. Its competing phases and elements may have used any of our builds. Put on one zero, their energies agreed within 0.13 meV per atom in nine of ten, but about one magnetic run in fifty ended in another state."}, "notes": ["The values with spin–orbit coupling rest on a further run, with no atom moved. All the others leave it out.", "The hull is built from a list of measured and predicted phases of these elements, in the same method. Most of those were relaxed by a learned potential and then loosely by DFT, which in a few left the potential's cell as it was.", "The formation energy leaves out zero-point energy, which matters with so much hydrogen, and in our tests those of compounds rich in N–H bonds lay 0.06 to 0.19 eV per atom below their measured enthalpies.", "The cohesive energy is relative to free atoms, and not to free molecules.", "An organic compound can lie far above the hull and still keep, since its bonds change only over high barriers.", "The groups are judged by their atoms' distances, and leave out bonds to metals.", "A label such as C1 counts that element's sites, in the structure's order.", "Our list of phases has no other structure of this formula, so none was compared.", "In a crystal of molecules, the gap in r²SCAN+rVV10 was typically 35 to 45% narrower than by G₀W₀ in our tests."], "structure": {"cell": {"a": 10.084, "b": 6.479, "c": 13.03, "beta": 91.14}, "sites": [["Hg", "2e", 0.0016, 0.25, 0.1238], ["C", "2e", 0.0889, 0.25, 0.6792], ["C", "2e", 0.1371, 0.25, 0.5789], ["C", "2e", 0.1764, 0.25, 0.7613], ["C", "2e", 0.2715, 0.25, 0.5628], ["C", "2e", 0.3148, 0.25, 0.7476], ["C", "2e", 0.3649, 0.25, 0.6453], ["C", "2e", 0.408, 0.25, 0.8304], ["C", "2e", 0.5054, 0.25, 0.6311], ["C", "2e", 0.5419, 0.25, 0.8147], ["C", "2e", 0.555, 0.25, 0.2288], ["C", "2e", 0.5913, 0.25, 0.715], ["C", "2e", 0.6742, 0.25, 0.379], ["C", "2e", 0.6761, 0.25, 0.4944], ["C", "2e", 0.6724, 0.25, 0.1745], ["C", "2e", 0.792, 0.25, 0.3256], ["O", "2e", 0.7792, 0.25, 0.5451], ["N", "2e", 0.55, 0.25, 0.5308], ["N", "2e", 0.5559, 0.25, 0.3305], ["N", "2e", 0.7897, 0.25, 0.2231], ["H", "2e", -0.0173, 0.25, 0.6909], ["H", "2e", 0.0683, 0.25, 0.514], ["H", "2e", 0.1399, 0.25, 0.8388], ["H", "2e", 0.3036, 0.25, 0.4839], ["H", "2e", 0.4592, 0.25, 0.1895], ["H", "2e", 0.4815, 0.25, 0.4728], ["H", "2e", 0.6106, 0.25, 0.8796], ["H", "2e", 0.672, 0.25, 0.0912], ["H", "2e", 0.6971, 0.25, 0.7034], ["H", "2e", 0.8876, 0.25, 0.3651], ["I", "2e", 0.1783, 0.25, 0.2753], ["I", "2e", 0.8867, 0.25, 0.9382], ["Br", "2e", 0.3484, 0.25, 0.9685]], "relaxed_in": "r²SCAN+rVV10", "before_relaxation": {"source": "a measured one from the Crystallography Open Database", "space_group": "P2_1/m", "cell": {"a": 10.133, "b": 6.78, "c": 13.077, "beta": 91.44}, "sites": [["Hg", "2e", 0.0021, 0.25, 0.1219], ["C", "2e", 0.0933, 0.25, 0.6728], ["C", "2e", 0.141, 0.25, 0.582], ["C", "2e", 0.1803, 0.25, 0.7601], ["C", "2e", 0.272, 0.25, 0.5595], ["C", "2e", 0.3183, 0.25, 0.7438], ["C", "2e", 0.3659, 0.25, 0.6428], ["C", "2e", 0.4094, 0.25, 0.8295], ["C", "2e", 0.5049, 0.25, 0.6279], ["C", "2e", 0.543, 0.25, 0.8083], ["C", "2e", 0.5571, 0.25, 0.229], ["C", "2e", 0.5912, 0.25, 0.7081], ["C", "2e", 0.672, 0.25, 0.3754], ["C", "2e", 0.6738, 0.25, 0.4929], ["C", "2e", 0.6755, 0.25, 0.1729], ["C", "2e", 0.7916, 0.25, 0.3249], ["O", "2e", 0.775, 0.25, 0.5388], ["N", "2e", 0.55, 0.25, 0.527], ["N", "2e", 0.5556, 0.25, 0.3268], ["N", "2e", 0.7908, 0.25, 0.2219], ["H", "2e", 0.0024, 0.25, 0.6811], ["H", "2e", 0.0809, 0.25, 0.5266], ["H", "2e", 0.1477, 0.25, 0.8259], ["H", "2e", 0.2988, 0.25, 0.4921], ["H", "2e", 0.4768, 0.25, 0.1933], ["H", "2e", 0.489, 0.25, 0.4801], ["H", "2e", 0.6037, 0.25, 0.8628], ["H", "2e", 0.6715, 0.25, 0.1017], ["H", "2e", 0.6816, 0.25, 0.6975], ["H", "2e", 0.8712, 0.25, 0.362], ["I", "2e", 0.176, 0.25, 0.2692], ["I", "2e", 0.8905, 0.25, 0.9404], ["Br", "2e", 0.3522, 0.25, 0.9632]]}}, "values": {"formation_energy_eV_per_atom": -0.061, "energy_above_hull_meV_per_atom": 261, "cohesive_energy_eV_per_atom": 4.95, "band_gap_eV": 2.15, "gap_is_direct": false, "least_direct_gap_eV": 2.21, "density_g_per_cm3": 3.05, "volume_Å3_per_atom": 12.9, "magnetic_order": "none", "formation_energy_with_spin_orbit_eV_per_atom": -0.061, "band_gap_with_spin_orbit_eV": 2.14, "least_direct_gap_with_spin_orbit_eV": 2.2, "covalent_groups_of_non_metals_per_formula_unit": {"C15H10BrN3O": 1}, "dimensions_of_bonding": 0, "is_polar": false, "nearest_neighbours_Å": {"N–H": 1.01, "C–H": 1.08, "C–O": 1.22, "C–N": 1.32, "C–C": 1.37, "C–Br": 1.91, "Hg–N": 2.52, "Hg–I": 2.63}, "neighbours": {"Hg": "1 N at 2.52 Å and 4 I (1 at 2.63, 1 at 2.66 and 2 at 3.53 Å)", "C1, C2, C3, C4, C9 and C11": "1 H at 1.08 Å and 2 C at 1.37 to 1.41 Å (C–C–C 120 to 122°)", "C5 and C6": "3 C at 1.41 to 1.44 Å", "C7": "2 C at 1.37 and 1.42 Å (122° apart) and 1 Br at 1.91 Å", "C8 and C12": "2 C at 1.38 to 1.50 Å and 1 N at 1.34 to 1.39 Å", "C10, C14 and C15": "1 H at 1.08 to 1.09 Å, 1 N at 1.32 to 1.33 Å and 1 C at 1.39 Å (N–C–C 120 to 121°)", "C13": "1 O at 1.22 Å, 1 N at 1.37 Å and 1 C at 1.50 Å", "O": "1 C at 1.22 Å", "N1": "1 H at 1.01 Å and 2 C at 1.37 and 1.39 Å (C–N–C 130°)", "N2": "2 C at 1.32 and 1.34 Å (117° apart)", "N3": "2 C at 1.33 Å (118° apart) and 1 Hg at 2.52 Å", "H1, H2, H3, H4, H5, H7, H8, H9 and H10": "1 C at 1.08 to 1.09 Å", "H6": "1 N at 1.01 Å, facing 1 N at 2.01 Å (N–H···N 115°)", "I1": "1 Hg at 2.63 Å", "I2": "3 Hg (1 at 2.66 and 2 at 3.53 Å)", "Br": "1 C at 1.91 Å"}, "shortest_distances_of_other_pairs_Å": {"Hg–C": 3.4}, "lowest_mixture_of_other_formulas": [{"formula": "C", "share_of_atoms": 0.444}, {"formula": "NH4I", "space_group": "P4/nmm", "share_of_atoms": 0.197, "formation_energy_eV_per_atom": -0.499, "structure_is_from": "the Materials Project"}, {"formula": "NH4Br", "space_group": "P-43m", "share_of_atoms": 0.182, "formation_energy_eV_per_atom": -0.6, "structure_is_from": "the Materials Project"}, {"formula": "NH4HCO3", "space_group": "Pccn", "share_of_atoms": 0.101, "formation_energy_eV_per_atom": -0.965, "structure_is_from": "the Materials Project"}, {"formula": "HgI", "space_group": "I4/mmm", "share_of_atoms": 0.056, "formation_energy_eV_per_atom": -0.295, "structure_is_from": "the Materials Project"}, {"formula": "N2", "space_group": "P4_2/mnm", "share_of_atoms": 0.018, "formation_energy_eV_per_atom": -0.047, "structure_is_from": "the Materials Project"}, {"formula": "Hg", "share_of_atoms": 0.003}], "energy_above_that_mixture_meV_per_atom": 261}, "measured": ["Measured at 298 K: a = 10.133 Å, b = 6.780 Å, c = 13.077 Å and β = 91.44° (Khavasi and Kavand, CrystEngComm, 2016; COD 7226145). The relaxed volume is 5.2% smaller. In the measured cell, the relaxed fractional coordinates put every atom but H within 0.10 Å of its measured place, and every H within 0.24 Å. A measured place of H is often rough, above all where it was found with X-rays, which hardly see H and put it too near the atom that it is bonded to. One C atom's nearest O in the measured crystal lies at 1.18 Å, and in the relaxed one those two lie 1.22 Å apart. One Hg atom's 2 nearest I in the measured crystal lie at a mean of 2.59 Å, and in the relaxed one the same atoms lie at a mean of 2.65 Å. Either the calculation or the measurement may be at fault, since published coordinates are often much less sure than the cell."], "notes_on_the_results": {"notes": ["DFT reaches this structure both by itself and after a learned potential has taken the relaxation's first steps. No distortion of lower symmetry was looked for, except any that an order of spins or orbitals brings, so the crystal may be unstable against one.", "Its volume ends 5% smaller than in the measured structure from which it began. The calculation leaves out thermal and zero-point expansion.", "Through its 1 N and 4 I, Hg shares edges with 2 Hg, and corners with 2 Hg (Hg–I–Hg 133°). That count leaves out C, O and Br.", "The strongest bonds, judged by their lengths, form separate HgC₁₅ON₃H₁₀I₂Br groups, and the shortest contact between those is H–H at 2.63 Å. Between atoms other than H it is C–N at 3.26 Å.", "The formation energy is relative to solid Hg, graphite, O₂ molecules, N₂ molecules, H₂ molecules, solid I₂ and solid Br₂.", "No moments survive from a start with parallel spins.", "The band gap is indirect, from the zone-boundary point k = (0, 0, 0.5) to a point near k = (0.49, 0.47, −0.03). The least direct gap lies at a point near k = (0.41, 0.44, −0.17). Here k is in the reciprocal axes of the conventional cell."]}, "run_times": {"relaxation_and_ground_state": ["The learned potential PET-MAD, first guess at the structure, which DFT may not use (66 atoms): 64 s on 4 vCPUs (AMD EPYC).", "r²SCAN+rVV10 single point, 3 runs (66 atoms, 12 k-points): from 10 s to 23 s (both of those: spin-polarised) on 16 vCPUs, summing to 46 s.", "r²SCAN+rVV10 relaxation, 5 runs (66 atoms): from 20 s (12 k-points, 2 steps) to 57 s (12 k-points, 9 steps) on 16 vCPUs, summing to 2.5 min.", "r²SCAN+rVV10 single point with band energies, 4 runs (66 atoms, 12 k-points): from 9 s (bands at 17 k-points) to 57 s (bands at 49 k-points) on 16 vCPUs, summing to 2.2 min.", "r²SCAN+rVV10+SOC single point with band energies (66 atoms, 12 k-points, bands at 13 k-points): 56 s on 16 vCPUs (Intel Xeon).", "Together these used 1.8 vCPU-hours."]}}